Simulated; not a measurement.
{"defect": "In in place of P (an antisite)", "place": "7.8 Å into the InP from interface 2, the lower cation-terminated (001) face of InP under HfO₂", "stack": "HfO₂ on In-terminated InP(001)", "series": ["In on the P site of InP in a stack of HfO₂ on In-terminated InP(001), by its depth at interface 2, the lower cation-terminated (001) face of InP under HfO₂"], "model": "The clean cell has 221 atoms and is 11.8 × 11.8 Å in the plane. It repeats 16 Å of InP and 12 Å of amorphous HfO₂, with no vacuum. The cell is a periodic stack of 16 Å of InP(001), at its own r²SCAN lattice in the plane, and 12 Å of amorphous HfO₂, of about 9.7 g/cm³. The channel's two faces have 36 In–O and 2 In–H bonds. Two of the crystal's own bonds beside them have opened. The film has just enough oxygen to close every shell. The learned potentials NEP89 and PET-MAD melted the film and cooled it over about 160 ps, with restraints that kept the faces' chosen bonds, the layers and a small dipole, and kept it from crystallising. It was chosen from several such quenches for a clean gap and a weak field in the channel, in r²SCAN. r²SCAN made and undid 24 defects in it, to let it settle, and relaxed its atoms and its period. A real interface has many local structures, and this is only one model.", "method": "Plane-wave PAW DFT in our DFT code, with waves that fade out about a cutoff of 510 eV and end at 561, the one k-point (¼, ¼, ¼) and 0.01 eV of Gaussian smearing. The meta-GGA r²SCAN and the screened hybrid HSE06 each relaxed all the atoms, at a fixed lattice. The learned potential PET-MAD, which knows no charge, relaxed 46 starts near this site and proposed 10 forms. Rough neutral single points, and then the relaxed states' orbitals, suggested which charges could be stable with the Fermi level between about -0.3 and 1.6 eV on HSE06's scale below. No charge past ±4 was tried, nor past ±2 in a cell that differs from the clean one only by an O atom or an added H. r²SCAN relaxed the likeliest forms, and some that were built by rule, with the charge +4, +3, +2, +1, 0, −1 or −2. In each charge that it held, it also relaxed any new form among the lowest two that another learned potential found from those forms and 32 or more distortions. That search had two rounds, whose starts and forms are counted together, repeats included. The second had more and other distortions, and handed up to twice as many forms to r²SCAN. HSE06 relaxed the lowest of them and further starts, with the charge +4, +3, +2, +1, 0, −1 or −2. Each charge's lowest state was then solved again, in every functional, with a free spin and a search for lower electronic states. A charge counts only if it stays at the defect. Its periodic images are removed by this study's own solution of Komsa and Pasquarello's model, with a Gaussian charge and a fitted dipole between layers of calculated permittivity, lined up at the far atoms. As a check, HSE06 relaxed each state again in a cell of twice the area, without that search. A layer's band edges are calculated apart, in the same functional on a k-mesh, and lined up by the potential at its inner atoms. They are the bulk material's, and lack a thin layer's confinement, though a monolayer's are those of the lone sheet. A crystal's have r²SCAN's shift from spin–orbit coupling, which nothing else has, and a glass's lie in the tails of its bands. No energy has vibrations or temperature.", "known_errors": "Against 10 measured levels of dangling bonds at Si and SiC under SiO₂, HSE06 was 0.58 eV off on average (28% of the gap). That failed our check, as it did no better between like cases than predicting no change. On Si its +1/0 levels were on average 0.31 eV too low (28%), and its 0/−1 levels 0.13 eV too high (12%). On SiC those of a C adatom over a second-layer C, which may not be the measured centre, were 2.01 eV too high (62%). Against 46 measured levels of main-group defects in bulk crystals, placed in the middle of such stacks' channels, HSE06 gave a value for 43, and was 0.13 eV off on average (7% of the gap). That missed our marks, but beat predicting no change between like cases. Against 24 measured levels of transition metals placed likewise, HSE06 was 0.18 eV off on average (13% of the gap). That passed our check. Against 9 measured levels in insulators, which are less surely assigned, HSE06 gave a value for 7, and was 0.54 eV off on average (8% of the insulator's calculated gap), mostly too low. That missed our marks, but beat predicting no change between like cases. Against 36 measured valence offsets at insulators, HSE06 was 0.73 eV off on average (36% of their size), mostly too low. That missed our marks, but beat predicting no change between like cases. HSE06's isotropic hyperfine couplings were a median of 22% from 9 measured ones. That missed our marks, but beat predicting no change between like cases. This stack's HSE06 barrier for holes from InP into amorphous HfO₂, as a mean over its interfaces, is 0.15 eV (8%) under one laboratory's measurement. This stack's HSE06 barrier for electrons from the valence edge of InP into amorphous HfO₂, as a mean over its interfaces, is 0.01 eV (0%) over one laboratory's measurement. A 4×4 k-mesh moved r²SCAN's formation energies of seven defects by up to 0.03 eV (about 1%) in a stack on Si that is 12 Å wide, and a Si vacancy's by 0.18 eV (about 5%) in one of 11 Å. The search for forms had one round unless the method says two, and it can miss a lower one, above all in a glass. After one round, a harder search put some charge over 0.1 eV lower in r²SCAN in 18 of 70 random defects, by 0.55 eV on average (19% of those formation energies) and up to 1.3. After two, a third round did so in 8 of 50 others, by 0.47 eV on average (23% of those formation energies) and up to 1.0. A state with fewer than two unpaired electrons had our DFT code's light search for lower electronic states, and its standard one lowered none of 180 such states. In 139 defects, VASP's r²SCAN levels on the same structures differed by 0.02 eV on average (0.8% of the first layer's HSE06 gap).", "notes": ["In HSE06 these atoms have left their sites in the clean stack, by up to 1.9 Å: in charge +4 and +3, In222. The energies and levels of such a charge include that rearrangement.", "In charge +3 the atoms ended in different forms in HSE06 and r²SCAN, so part of their difference is one of structure.", "In a cell of twice the area, charge +4, +3 and +2 relaxed to other bonds, which is part of its change there.", "In charge +4 it lies 6.9 Å into the InP from interface 1, the upper cation-terminated (001) face of InP under HfO₂.", "At a level outside the gap of InP, one of the two charges would in time give its carrier to those bands. It stays at the defect here, since this thin cell's gap is wider or its own atoms hold it."], "conventions": "Edges, levels and orbitals count from each functional's own valence edge of InP, where that layer comes nearest to the defect. A formation energy has the Fermi level there, and exchanges atoms with tetragonal In and black P. A solid element has its r²SCAN structure, a dense k-mesh, and no spin unless it's Cr, Mn, Fe, Co or Ni. A hybrid's energy for a metal is a doubtful zero, as the program often warned there of an unstable state, and its search lowered Co and Ni by 0.1 to 0.3 eV an atom. Atoms keep their numbers in the clean stack. The near atoms' places count from the defect's centre, with z across the layers. Each is at its periodic image nearest that, so a bond may cross the cell's edge. An IAO charge is an atom's charge in our DFT code's intrinsic atomic orbitals. A distortion includes any shift of whole layers against each other, which so small a cell can exaggerate.", "the_site_in_the_clean_stack_in_HSE06": {"atoms": [{"atom": "P41", "bonds_angstrom": ["In 2.539", "In 2.556", "In 2.558", "In 2.559"], "bond_angles_degrees": [108.2, 108.6, 109.6, 109.6, 109.8, 111.0], "iao_charge": -0.32}]}, "band_edges_eV": {"HSE06": {"InP": {"valence": 0.0, "conduction": 1.32}, "amorphous HfO₂": {"valence": -1.51, "conduction": 4.04}}, "HISS": {"InP": {"valence": 0.0, "conduction": 1.7}, "amorphous HfO₂": {"valence": -1.9, "conduction": 4.46}}, "TASK": {"InP": {"valence": 0.0, "conduction": 1.78}, "amorphous HfO₂": {"valence": -1.1, "conduction": 4.22}}, "r²SCAN": {"InP": {"valence": 0.0, "conduction": 1.0}, "amorphous HfO₂": {"valence": -1.07, "conduction": 3.38}}, "G₀W₀ from HSE06, in the bulk crystal, on HSE06's scale, with no like correction to the defect's levels": {"known_error": "G₀W₀'s edges aren't shown to be better than the hybrids'. It has no vertex terms or vibrations, its gap of Si is 1.41 eV, or 26% over the 1.12 measured at room temperature, and a start from r²SCAN made seven crystals' gaps 6 to 15% narrower.", "InP": {"valence": -0.57, "conduction": 0.9}}}, "lowest held charges as the Fermi level rises through the gap of InP": {"HSE06": ["+4", "+2", "+1", "0", "−1"], "HISS": ["+4", "+2", "+1", "0", "−1", "−2"], "TASK": ["+4", "+2", "+1", "0", "−1", "−2"], "r²SCAN": ["+2", "+1", "0", "−1"]}, "charge_transition_levels": [{"charges": "+4/+3", "eV": {"HSE06": 0.37, "HISS": 0.51, "TASK": 0.18, "r²SCAN": 0.12}, "against InP": {"in the gap": ["HSE06", "HISS", "TASK", "r²SCAN"]}, "in_HSE06": {"both_charges_can_be_the_lowest": false, "mass_weighted_distortion_angstrom_root_u": 29.6, "note": "The two charges differ in their bonds, so the distortion and any relaxation energy include that rebonding, which may have a barrier.", "from the edges of InP, eV": {"over_valence": 0.37, "under_conduction": 0.95}, "from the edges of amorphous HfO₂, eV": {"over_valence": 1.88, "under_conduction": 3.67}, "at the fixed atoms of charge +4": {"vertical_level_eV": 0.88, "relaxation_energy_eV": 0.51}, "at the fixed atoms of charge +3": {"vertical_level_eV": -0.25, "relaxation_energy_eV": 0.62}, "eV in a cell of twice the area": 0.34}}, {"charges": "+4/+2", "eV": {"HSE06": 0.25, "HISS": 0.35, "TASK": 0.03, "r²SCAN": -0.05}, "against InP": {"in the gap": ["HSE06", "HISS", "TASK"], "under the valence edge": ["r²SCAN"]}, "in_HSE06": {"both_charges_can_be_the_lowest": true, "mass_weighted_distortion_angstrom_root_u": 23.9, "note": "The two charges differ in their bonds, so the distortion and any relaxation energy include that rebonding, which may have a barrier.", "from the edges of InP, eV": {"over_valence": 0.25, "under_conduction": 1.07}, "from the edges of amorphous HfO₂, eV": {"over_valence": 1.76, "under_conduction": 3.79}, "eV in a cell of twice the area": 0.22}}, {"charges": "+3/+2", "eV": {"HSE06": 0.14, "HISS": 0.18, "TASK": -0.11, "r²SCAN": -0.22}, "against InP": {"in the gap": ["HSE06", "HISS"], "under the valence edge": ["TASK", "r²SCAN"]}, "in_HSE06": {"both_charges_can_be_the_lowest": false, "mass_weighted_distortion_angstrom_root_u": 11.4, "note": "The two charges differ in their bonds, so the distortion and any relaxation energy include that rebonding, which may have a barrier.", "from the edges of InP, eV": {"over_valence": 0.14, "under_conduction": 1.18}, "from the edges of amorphous HfO₂, eV": {"over_valence": 1.65, "under_conduction": 3.91}, "at the fixed atoms of charge +3": {"vertical_level_eV": 0.69, "relaxation_energy_eV": 0.55}, "at the fixed atoms of charge +2": {"vertical_level_eV": -0.31, "relaxation_energy_eV": 0.45}, "eV in a cell of twice the area": 0.11}}, {"charges": "+2/+1", "eV": {"HSE06": 0.33, "HISS": 0.46, "TASK": 0.19, "r²SCAN": 0.09}, "against InP": {"in the gap": ["HSE06", "HISS", "TASK", "r²SCAN"]}, "in_HSE06": {"both_charges_can_be_the_lowest": true, "mass_weighted_distortion_angstrom_root_u": 6.3, "note": "The two charges differ in their bonds, so the distortion and any relaxation energy include that rebonding, which may have a barrier.", "from the edges of InP, eV": {"over_valence": 0.33, "under_conduction": 0.99}, "from the edges of amorphous HfO₂, eV": {"over_valence": 1.84, "under_conduction": 3.71}, "at the fixed atoms of charge +2": {"vertical_level_eV": 0.68, "relaxation_energy_eV": 0.36}, "at the fixed atoms of charge +1": {"vertical_level_eV": -0.02, "relaxation_energy_eV": 0.34}, "eV in a cell of twice the area": 0.32}}, {"charges": "+1/0", "eV": {"HSE06": 0.6, "HISS": 0.73, "TASK": 0.52, "r²SCAN": 0.39}, "against InP": {"in the gap": ["HSE06", "HISS", "TASK", "r²SCAN"]}, "in_HSE06": {"both_charges_can_be_the_lowest": true, "from the edges of InP, eV": {"over_valence": 0.6, "under_conduction": 0.72}, "from the edges of amorphous HfO₂, eV": {"over_valence": 2.11, "under_conduction": 3.44}, "at the fixed atoms of charge +1": {"vertical_level_eV": 0.9, "relaxation_energy_eV": 0.3}, "at the fixed atoms of charge 0": {"vertical_level_eV": 0.31, "relaxation_energy_eV": 0.29}, "eV in a cell of twice the area": 0.58}}, {"charges": "0/−1", "eV": {"HSE06": 0.96, "HISS": 1.09, "TASK": 0.87, "r²SCAN": 0.7}, "against InP": {"in the gap": ["HSE06", "HISS", "TASK", "r²SCAN"]}, "in_HSE06": {"both_charges_can_be_the_lowest": true, "from the edges of InP, eV": {"over_valence": 0.96, "under_conduction": 0.36}, "from the edges of amorphous HfO₂, eV": {"over_valence": 2.47, "under_conduction": 3.08}, "at the fixed atoms of charge 0": {"vertical_level_eV": 1.33, "relaxation_energy_eV": 0.37}, "at the fixed atoms of charge −1": {"vertical_level_eV": 0.7, "relaxation_energy_eV": 0.26}, "eV in a cell of twice the area": 0.96}}, {"charges": "−1/−2", "eV": {"HSE06": 1.38, "HISS": 1.58, "TASK": 1.36, "r²SCAN": 1.15}, "against InP": {"over the conduction edge": ["HSE06", "r²SCAN"], "in the gap": ["HISS", "TASK"]}, "in_HSE06": {"both_charges_can_be_the_lowest": true, "from the edges of InP, eV": {"over_valence": 1.38, "under_conduction": -0.06}, "from the edges of amorphous HfO₂, eV": {"over_valence": 2.9, "under_conduction": 2.66}, "at the fixed atoms of charge −1": {"vertical_level_eV": 1.68, "relaxation_energy_eV": 0.3}, "at the fixed atoms of charge −2": {"vertical_level_eV": 1.11, "relaxation_energy_eV": 0.27}, "eV in a cell of twice the area": 1.32}}], "U = E(q+1) + E(q−1) − 2E(q), in eV, by q": {"+3": {"HSE06": -0.23, "HISS": -0.33, "TASK": -0.3, "r²SCAN": -0.34}, "+2": {"HSE06": 0.19, "HISS": 0.28, "TASK": 0.31, "r²SCAN": 0.31}, "+1": {"HSE06": 0.27, "HISS": 0.27, "TASK": 0.33, "r²SCAN": 0.29}, "0": {"HSE06": 0.36, "HISS": 0.36, "TASK": 0.35, "r²SCAN": 0.32}, "−1": {"HSE06": 0.43, "HISS": 0.49, "TASK": 0.48, "r²SCAN": 0.45}}, "charge_states": [{"charge": "+4", "formation_energy_eV": {"HSE06": 1.58, "HISS": 1.21, "r²SCAN": 2.43}, "in_HSE06": {"net_spin_moment_mu_B": 0, "atoms": [{"atom": "In222", "bonds_angstrom": {"P59": 2.635, "P58": 2.905, "In50": 2.928, "In36": 3.029, "In51": 3.181}, "iao_charge": 0.21}, {"atom": "P59", "bonds_angstrom": {"In51": 2.507, "In52": 2.592, "In68": 2.598, "In222": 2.635}, "bond_angles_degrees": [76.4, 83.6, 88.2, 118.0, 118.1, 119.1], "iao_charge": -0.31, "iao_charge_in_the_clean_stack": -0.32}, {"atom": "In67", "bonds_angstrom": {"O91": 2.257, "P80": 2.507, "P75": 2.548, "P64": 2.685}, "bond_angles_degrees": [83.2, 83.4, 103.8, 113.6, 114.7, 141.5], "iao_charge": 0.55, "iao_charge_in_the_clean_stack": 0.37}, {"atom": "O141", "bonds_angstrom": {"Hf143": 2.084, "Hf205": 2.103, "Hf184": 2.28, "In1": 2.322}, "bond_angles_degrees": [89.2, 94.4, 99.9, 100.9, 127.5, 133.0], "iao_charge": -0.79, "iao_charge_in_the_clean_stack": -0.78}, {"atom": "Hf219", "bonds_angstrom": {"O175": 2.036, "O147": 2.051, "O114": 2.075, "O106": 2.171, "O167": 2.178, "O182": 2.25, "O116": 2.333}, "iao_charge": 1.54, "iao_charge_in_the_clean_stack": 1.54}], "new_bonds_angstrom": {"In1–O141": 2.32, "In36–In222": 3.03, "In50–In222": 2.93, "In51–In222": 3.18, "P58–In222": 2.9, "P59–In222": 2.63, "In67–O91": 2.26}, "broken_bonds_angstrom": {"P59–In67": 3.68, "O141–Hf219": 2.97}, "largest_move_of_a_host_atom_angstrom": {"within 5 Å": 0.69, "beyond": 0.88}, "localised_orbitals": [{"eV": 0.82, "spin": "both", "filling": 0.0, "share_on_the_near_atoms": 0.64, "largest_shares": {"In222": 0.17, "In50": 0.12, "In36": 0.09, "P44": 0.08}}, {"eV": 1.07, "spin": "both", "filling": 0.0, "share_on_the_near_atoms": 0.62, "largest_shares": {"In222": 0.18, "In51": 0.12, "P58": 0.08, "In36": 0.06}}], "included_correction_for_periodic_images_eV": 0.77, "near_atoms_angstrom": {"In222": [1.18, 1.03, 1.23], "In33": [-1.62, -1.88, -1.66], "In36": [1.95, 1.57, -1.65], "In50": [1.82, -1.78, 1.77], "In51": [-1.82, 1.77, 1.97], "P27": [0.09, 2.77, -2.74], "P30": [-2.82, 0.0, -2.8], "P59": [0.25, 2.78, 2.96], "P25": [0.27, -3.0, -2.84], "P48": [-2.92, 2.95, 0.11], "P46": [-2.8, -3.13, 0.19], "P62": [-2.88, -0.15, 3.1], "P44": [3.16, 2.89, 0.18], "P57": [0.09, -2.97, 3.11], "P42": [3.14, -3.03, 0.08], "P26": [3.26, -0.06, -2.95], "P58": [3.04, 0.0, 3.2], "In52": [1.63, 4.47, 1.57], "In68": [1.47, 1.45, 4.83], "P64": [-2.73, 5.68, 3.3], "In1": [-1.29, -1.56, -7.02], "In67": [-1.73, 4.54, 5.51], "P80": [-2.97, 2.52, 6.31], "P75": [0.33, 5.95, 6.04], "Hf205": [1.57, -2.11, -8.76], "O141": [-0.49, -2.01, -9.16], "O91": [-2.5, 5.45, 7.43], "Hf184": [-0.85, -4.23, -8.78], "Hf143": [-1.66, -0.72, -10.3], "O106": [1.12, -4.1, -9.62], "O167": [1.7, -1.78, -10.74], "O182": [-1.25, -4.46, -10.67], "Hf219": [0.52, -3.4, -11.58], "O175": [-0.88, -2.01, -12.09], "O116": [2.47, -4.67, -11.71], "O114": [1.74, -2.74, -13.12], "O147": [0.17, -4.97, -12.85]}}, "change of HSE06's formation energy in a cell of twice the area, eV": 0.15, "higher_forms_without_the_electronic_search": {"HSE06": [{"eV_higher": 0.04, "net_spin_moment_mu_B": 0, "new_bonds_angstrom": {"In1–O141": 2.29, "P27–In222": 2.79, "P30–In222": 2.81, "In33–In222": 3.12, "In36–In222": 3.2, "In51–In222": 3.05}, "broken_bonds_angstrom": {"O141–Hf219": 2.99}}], "r²SCAN": [{"eV_higher": 0.05, "net_spin_moment_mu_B": 0, "new_bonds_angstrom": {"In1–O141": 2.32, "P27–In222": 2.8, "P30–In222": 2.83, "In33–In222": 3.1, "In36–In222": 3.19, "In51–In222": 3.03}, "broken_bonds_angstrom": {"O141–Hf219": 2.94}}, {"eV_higher": 0.13, "net_spin_moment_mu_B": 0, "new_bonds_angstrom": {"In1–O141": 2.33, "P25–In222": 2.74, "In33–In222": 3.18, "In36–In222": 3.02, "P42–In222": 2.89, "In50–In222": 3.05}, "broken_bonds_angstrom": {"O141–Hf219": 2.93}}, {"eV_higher": 0.23, "net_spin_moment_mu_B": 0, "new_bonds_angstrom": {"In1–O141": 2.36, "In33–In222": 3.15, "P46–In222": 2.83, "In50–In222": 3.03, "In51–In222": 3.09, "P62–In222": 2.86}, "broken_bonds_angstrom": {"O141–Hf219": 2.91}}]}}, {"charge": "+3", "formation_energy_eV": {"HSE06": 1.95, "HISS": 1.73, "r²SCAN": 2.55}, "in_HSE06": {"net_spin_moment_mu_B": 1, "atoms": [{"atom": "In222", "bonds_angstrom": {"P27": 2.834, "In33": 2.876, "In51": 2.88, "In36": 3.139}, "bond_angles_degrees": [50.5, 116.4, 117.9, 118.0, 118.0, 118.6], "iao_charge": 0.2}, {"atom": "O141", "bonds_angstrom": {"Hf143": 2.088, "Hf205": 2.096, "Hf184": 2.284, "In1": 2.313}, "bond_angles_degrees": [88.7, 94.4, 100.9, 101.2, 127.1, 132.9], "iao_charge": -0.79, "iao_charge_in_the_clean_stack": -0.78}, {"atom": "Hf219", "bonds_angstrom": {"O175": 2.034, "O147": 2.05, "O114": 2.071, "O106": 2.175, "O167": 2.18, "O182": 2.26, "O116": 2.327}, "iao_charge": 1.54, "iao_charge_in_the_clean_stack": 1.54}], "new_bonds_angstrom": {"In1–O141": 2.31, "P27–In222": 2.83, "In33–In222": 2.88, "In36–In222": 3.14, "In51–In222": 2.88}, "broken_bonds_angstrom": {"O141–Hf219": 2.98}, "largest_move_of_a_host_atom_angstrom": {"within 5 Å": 0.79, "beyond": 0.54}, "hirshfeld_spins": {"In222": 0.24, "In33": 0.15, "In51": 0.13, "P30": 0.07}, "hyperfine_couplings_MHz": [{"atom": "In222", "isotope": "In-115", "isotropic": -390.9, "principal_values": [-536.5, -511.4, -124.7]}, {"atom": "In33", "isotope": "In-115", "isotropic": 288.1, "principal_values": [213.8, 217.8, 432.6]}, {"atom": "In51", "isotope": "In-115", "isotropic": 202.8, "principal_values": [141.0, 144.2, 323.1]}, {"atom": "P30", "isotope": "P-31", "isotropic": 140.5, "principal_values": [112.9, 115.1, 193.4]}], "localised_orbitals": [{"eV": -0.16, "spin": "up", "filling": 1.0, "share_on_the_near_atoms": 0.75, "largest_shares": {"In222": 0.22, "In33": 0.12, "In51": 0.1, "P30": 0.07}}, {"eV": 0.62, "spin": "down", "filling": 0.0, "share_on_the_near_atoms": 0.76, "largest_shares": {"In222": 0.22, "In33": 0.14, "In51": 0.12, "P30": 0.07}}, {"eV": 0.79, "spin": "up", "filling": 0.0, "share_on_the_near_atoms": 0.74, "largest_shares": {"In222": 0.24, "In36": 0.19, "P27": 0.06}}, {"eV": 0.86, "spin": "down", "filling": 0.0, "share_on_the_near_atoms": 0.74, "largest_shares": {"In222": 0.24, "In36": 0.2, "P27": 0.05, "P48": 0.04}}], "included_correction_for_periodic_images_eV": 0.46, "near_atoms_angstrom": {"In222": [-0.53, 0.71, -0.64], "In33": [-1.46, -1.84, -1.58], "In51": [-1.49, 1.64, 1.91], "In50": [1.83, -1.76, 1.87], "In36": [2.25, 1.74, -1.67], "P27": [0.05, 2.65, -2.62], "P30": [-2.85, -0.05, -2.8], "P48": [-2.9, 2.89, 0.16], "P46": [-2.8, -3.1, 0.16], "P62": [-2.84, -0.1, 3.09], "P25": [0.27, -3.08, -2.89], "P42": [3.08, -3.0, 0.1], "P57": [0.07, -2.98, 3.12], "P58": [2.99, 0.03, 3.15], "P44": [3.19, 2.97, 0.25], "P26": [3.27, -0.09, -2.96], "P59": [0.12, 2.99, 3.24], "In1": [-1.31, -1.59, -7.02], "Hf205": [1.57, -2.12, -8.74], "O141": [-0.49, -2.01, -9.13], "Hf184": [-0.85, -4.24, -8.77], "Hf143": [-1.65, -0.72, -10.29], "O106": [1.12, -4.1, -9.61], "O167": [1.71, -1.78, -10.72], "O182": [-1.24, -4.46, -10.66], "Hf219": [0.53, -3.39, -11.57], "O175": [-0.87, -2.0, -12.08], "O116": [2.47, -4.66, -11.69], "O114": [1.75, -2.72, -13.11], "O147": [0.17, -4.97, -12.84]}}, "change of HSE06's formation energy in a cell of twice the area, eV": 0.11, "higher_forms_without_the_electronic_search": {"r²SCAN": [{"eV_higher": 0.03, "net_spin_moment_mu_B": 1, "new_bonds_angstrom": {"In1–O141": 2.4, "In36–In222": 2.83, "In50–In222": 2.8, "In51–In222": 3.08, "P59–In222": 2.67, "In67–O91": 2.28}, "broken_bonds_angstrom": {"P59–In67": 3.82, "O141–Hf219": 2.88}}]}}, {"charge": "+2", "formation_energy_eV": {"HSE06": 2.08, "HISS": 1.91, "r²SCAN": 2.34}, "in_HSE06": {"net_spin_moment_mu_B": 2, "atoms": [{"atom": "In222", "bonds_angstrom": {"In51": 2.866, "In36": 2.869, "In33": 2.874}, "bond_angles_degrees": [115.2, 116.4, 117.6], "iao_charge": 0.12}, {"atom": "O141", "bonds_angstrom": {"Hf143": 2.08, "Hf205": 2.096, "Hf184": 2.279, "In1": 2.358}, "bond_angles_degrees": [88.3, 94.5, 99.5, 100.3, 127.6, 133.6], "iao_charge": -0.79, "iao_charge_in_the_clean_stack": -0.78}, {"atom": "Hf219", "bonds_angstrom": {"O175": 2.031, "O147": 2.055, "O114": 2.075, "O106": 2.176, "O167": 2.179, "O182": 2.25, "O116": 2.332}, "iao_charge": 1.53, "iao_charge_in_the_clean_stack": 1.54}], "new_bonds_angstrom": {"In1–O141": 2.36, "In33–In222": 2.87, "In36–In222": 2.87, "In51–In222": 2.87}, "broken_bonds_angstrom": {"O141–Hf219": 2.95}, "largest_move_of_a_host_atom_angstrom": {"within 5 Å": 0.45, "beyond": 0.46}, "hirshfeld_spins": {"In222": 0.59, "In33": 0.2, "In36": 0.19, "In51": 0.18}, "hyperfine_couplings_MHz": [{"atom": "In222", "isotope": "In-115", "isotropic": -216.3, "principal_values": [-375.0, -139.2, -134.6]}, {"atom": "In33", "isotope": "In-115", "isotropic": 90.7, "principal_values": [44.7, 45.5, 181.7]}, {"atom": "In51", "isotope": "In-115", "isotropic": 76.8, "principal_values": [33.7, 34.2, 162.4]}, {"atom": "In36", "isotope": "In-115", "isotropic": 75.9, "principal_values": [33.6, 34.4, 159.6]}], "localised_orbitals": [{"eV": -0.34, "spin": "up", "filling": 1.0, "share_on_the_near_atoms": 0.73, "largest_shares": {"In222": 0.24, "In33": 0.11, "In36": 0.09, "P30": 0.06}}, {"eV": -0.24, "spin": "up", "filling": 1.0, "share_on_the_near_atoms": 0.71, "largest_shares": {"In222": 0.22, "In51": 0.11, "P48": 0.06, "P59": 0.05}}, {"eV": 0.61, "spin": "down", "filling": 0.0, "share_on_the_near_atoms": 0.77, "largest_shares": {"In222": 0.26, "In33": 0.13, "In36": 0.12, "P30": 0.04}}, {"eV": 0.68, "spin": "down", "filling": 0.0, "share_on_the_near_atoms": 0.79, "largest_shares": {"In222": 0.27, "In51": 0.16, "In33": 0.06, "P48": 0.05}}, {"eV": 0.82, "spin": "up", "filling": 0.0, "share_on_the_near_atoms": 0.8, "largest_shares": {"In222": 0.28, "In50": 0.21, "P57": 0.05, "P42": 0.05}}], "included_correction_for_periodic_images_eV": 0.21, "near_atoms_angstrom": {"In222": [-0.03, 0.13, -0.06], "In33": [-1.52, -1.82, -1.56], "In51": [-1.54, 1.59, 1.88], "In36": [2.01, 1.54, -1.49], "In50": [1.86, -1.76, 1.86], "P27": [0.11, 2.73, -2.69], "P30": [-2.84, -0.04, -2.81], "P48": [-2.87, 2.89, 0.16], "P25": [0.25, -3.05, -2.87], "P46": [-2.84, -3.13, 0.17], "P62": [-2.89, -0.12, 3.12], "P57": [0.07, -2.97, 3.1], "P42": [3.09, -3.01, 0.09], "P44": [3.18, 2.95, 0.21], "P58": [3.0, 0.04, 3.16], "P59": [0.09, 2.96, 3.21], "P26": [3.27, -0.04, -2.95], "In1": [-1.29, -1.56, -6.99], "Hf205": [1.58, -2.11, -8.75], "O141": [-0.48, -2.01, -9.16], "Hf184": [-0.85, -4.22, -8.77], "Hf143": [-1.65, -0.71, -10.27], "O106": [1.13, -4.1, -9.61], "O167": [1.72, -1.77, -10.72], "O182": [-1.24, -4.45, -10.66], "Hf219": [0.52, -3.39, -11.57], "O175": [-0.87, -2.01, -12.1], "O116": [2.47, -4.66, -11.7], "O114": [1.75, -2.72, -13.11], "O147": [0.18, -4.96, -12.84]}}, "change of HSE06's formation energy in a cell of twice the area, eV": 0.09, "higher_forms_without_the_electronic_search": {"HSE06": [{"eV_higher": 0.05, "net_spin_moment_mu_B": 0, "new_bonds_angstrom": {"In33–In222": 2.74, "In36–In222": 2.76, "In50–In222": 3.16, "In51–In222": 3.25}}], "r²SCAN": [{"eV_higher": 0.05, "net_spin_moment_mu_B": 0, "new_bonds_angstrom": {"In33–In222": 2.74, "In36–In222": 2.78, "In50–In222": 3.04, "In51–In222": 3.11}}]}}, {"charge": "+1", "formation_energy_eV": {"HSE06": 2.41, "HISS": 2.37, "r²SCAN": 2.43}, "in_HSE06": {"net_spin_moment_mu_B": 1, "atoms": [{"atom": "In222", "bonds_angstrom": {"In33": 2.727, "In36": 2.734, "In51": 2.859, "In50": 3.152}, "bond_angles_degrees": [97.9, 102.8, 107.0, 110.8, 114.8, 120.7], "iao_charge": -0.02}], "new_bonds_angstrom": {"In33–In222": 2.73, "In36–In222": 2.73, "In50–In222": 3.15, "In51–In222": 2.86}, "largest_move_of_a_host_atom_angstrom": {"within 5 Å": 0.42, "beyond": 0.11}, "hirshfeld_spins": {"In222": 0.28, "In51": 0.19, "In33": 0.07, "P59": 0.05}, "hyperfine_couplings_MHz": [{"atom": "In51", "isotope": "In-115", "isotropic": 398.7, "principal_values": [304.8, 305.6, 585.7]}, {"atom": "In222", "isotope": "In-115", "isotropic": -174.1, "principal_values": [-325.2, -318.7, 121.6]}, {"atom": "In33", "isotope": "In-115", "isotropic": 136.4, "principal_values": [103.6, 107.5, 198.2]}, {"atom": "P59", "isotope": "P-31", "isotropic": 60.1, "principal_values": [38.6, 41.1, 100.6]}], "localised_orbitals": [{"eV": -0.06, "spin": "up", "filling": 1.0, "share_on_the_near_atoms": 0.76, "largest_shares": {"In222": 0.23, "In36": 0.12, "In33": 0.12, "P30": 0.05}}, {"eV": 0.04, "spin": "up", "filling": 1.0, "share_on_the_near_atoms": 0.73, "largest_shares": {"In222": 0.22, "In51": 0.14, "P59": 0.06, "P25": 0.05}}, {"eV": 0.05, "spin": "down", "filling": 1.0, "share_on_the_near_atoms": 0.77, "largest_shares": {"In222": 0.24, "In36": 0.13, "In33": 0.12, "P44": 0.05}}, {"eV": 0.82, "spin": "down", "filling": 0.0, "share_on_the_near_atoms": 0.78, "largest_shares": {"In222": 0.25, "In51": 0.15, "In33": 0.07, "P59": 0.05}}, {"eV": 0.98, "spin": "up", "filling": 0.0, "share_on_the_near_atoms": 0.79, "largest_shares": {"In222": 0.26, "In50": 0.2, "P57": 0.06, "P42": 0.05}}, {"eV": 1.08, "spin": "down", "filling": 0.0, "share_on_the_near_atoms": 0.8, "largest_shares": {"In222": 0.26, "In50": 0.2, "P42": 0.06, "P57": 0.05}}], "included_correction_for_periodic_images_eV": 0.05, "near_atoms_angstrom": {"In222": [0.01, 0.02, -0.03], "In33": [-1.56, -1.72, -1.41], "In36": [1.97, 1.45, -1.3], "In51": [-1.54, 1.53, 1.84], "In50": [1.88, -1.7, 1.84], "P27": [0.14, 2.73, -2.66], "P30": [-2.9, -0.07, -2.84], "P48": [-2.88, 2.87, 0.15], "P25": [0.18, -3.02, -2.82], "P57": [0.07, -2.94, 3.07], "P62": [-2.91, -0.12, 3.13], "P46": [-2.91, -3.17, 0.16], "P42": [3.08, -3.01, 0.09], "P59": [0.07, 2.94, 3.18], "P26": [3.26, 0.01, -2.92], "P58": [3.03, 0.06, 3.18], "P44": [3.21, 3.0, 0.21]}}, "change of HSE06's formation energy in a cell of twice the area, eV": 0.09}, {"charge": "0", "formation_energy_eV": {"HSE06": 3.01, "HISS": 3.11, "r²SCAN": 2.82}, "in_HSE06": {"net_spin_moment_mu_B": 0, "atoms": [{"atom": "In222", "bonds_angstrom": {"In33": 2.675, "In36": 2.7, "In51": 2.707, "In50": 3.068}, "bond_angles_degrees": [97.4, 100.5, 108.6, 114.9, 115.7, 116.4], "iao_charge": -0.16}], "new_bonds_angstrom": {"In33–In222": 2.67, "In36–In222": 2.7, "In50–In222": 3.07, "In51–In222": 2.71}, "largest_move_of_a_host_atom_angstrom": {"within 5 Å": 0.37, "beyond": 0.12}, "localised_orbitals": [{"eV": 0.29, "spin": "both", "filling": 1.0, "share_on_the_near_atoms": 0.77, "largest_shares": {"In222": 0.23, "In36": 0.13, "In33": 0.12, "P44": 0.05}}, {"eV": 0.4, "spin": "both", "filling": 1.0, "share_on_the_near_atoms": 0.77, "largest_shares": {"In222": 0.22, "In51": 0.15, "In33": 0.06, "P59": 0.05}}, {"eV": 1.27, "spin": "both", "filling": 0.0, "share_on_the_near_atoms": 0.79, "largest_shares": {"In222": 0.24, "In50": 0.21, "P42": 0.06, "P57": 0.05}}], "included_correction_for_periodic_images_eV": 0.0, "near_atoms_angstrom": {"In222": [0.0, 0.0, 0.0], "In33": [-1.45, -1.7, -1.47], "In36": [1.93, 1.34, -1.32], "In51": [-1.41, 1.41, 1.83], "In50": [1.84, -1.63, 1.84], "P27": [0.14, 2.73, -2.65], "P48": [-2.86, 2.83, 0.21], "P30": [-2.91, -0.08, -2.86], "P25": [0.19, -3.08, -2.89], "P46": [-2.87, -3.12, 0.12], "P57": [0.06, -2.93, 3.08], "P42": [3.05, -2.99, 0.1], "P62": [-2.94, -0.09, 3.15], "P44": [3.16, 2.96, 0.19], "P59": [0.05, 2.97, 3.22], "P58": [3.03, 0.08, 3.21], "P26": [3.29, -0.01, -2.96]}}, "change of HSE06's formation energy in a cell of twice the area, eV": 0.07}, {"charge": "−1", "formation_energy_eV": {"HSE06": 3.97, "HISS": 4.2, "r²SCAN": 3.52}, "in_HSE06": {"net_spin_moment_mu_B": 1, "atoms": [{"atom": "In222", "bonds_angstrom": {"In33": 2.661, "In36": 2.665, "In51": 2.701, "In50": 2.779}, "bond_angles_degrees": [102.2, 105.3, 110.1, 111.8, 113.3, 113.4], "iao_charge": -0.31}], "new_bonds_angstrom": {"In33–In222": 2.66, "In36–In222": 2.67, "In50–In222": 2.78, "In51–In222": 2.7}, "largest_move_of_a_host_atom_angstrom": {"within 5 Å": 0.18, "beyond": 0.17}, "hirshfeld_spins": {"In222": 0.26, "In50": 0.21, "P42": 0.07, "In51": 0.07}, "hyperfine_couplings_MHz": [{"atom": "In50", "isotope": "In-115", "isotropic": 1062.2, "principal_values": [957.6, 961.3, 1267.6]}, {"atom": "In51", "isotope": "In-115", "isotropic": 309.4, "principal_values": [275.4, 281.4, 371.6]}, {"atom": "In222", "isotope": "In-115", "isotropic": -70.3, "principal_values": [-205.5, -203.1, 197.8]}, {"atom": "P42", "isotope": "P-31", "isotropic": 99.6, "principal_values": [70.8, 72.9, 155.0]}], "localised_orbitals": [{"eV": 0.62, "spin": "up", "filling": 1.0, "share_on_the_near_atoms": 0.77, "largest_shares": {"In222": 0.21, "In51": 0.09, "In33": 0.07, "In36": 0.07}}, {"eV": 0.63, "spin": "down", "filling": 1.0, "share_on_the_near_atoms": 0.78, "largest_shares": {"In222": 0.23, "In36": 0.14, "In33": 0.13, "P44": 0.05}}, {"eV": 0.75, "spin": "down", "filling": 1.0, "share_on_the_near_atoms": 0.77, "largest_shares": {"In222": 0.22, "In51": 0.14, "In33": 0.07, "In36": 0.05}}, {"eV": 0.75, "spin": "up", "filling": 1.0, "share_on_the_near_atoms": 0.78, "largest_shares": {"In222": 0.22, "In50": 0.13, "In51": 0.09, "P48": 0.07}}, {"eV": 1.59, "spin": "down", "filling": 0.0, "share_on_the_near_atoms": 0.8, "largest_shares": {"In222": 0.23, "In50": 0.2, "In51": 0.07, "P42": 0.07}}], "included_correction_for_periodic_images_eV": 0.06, "near_atoms_angstrom": {"In222": [0.08, -0.05, 0.05], "In33": [-1.44, -1.64, -1.45], "In51": [-1.4, 1.41, 1.77], "In36": [1.8, 1.41, -1.37], "In50": [1.65, -1.57, 1.77], "P27": [0.13, 2.84, -2.74], "P48": [-2.87, 2.85, 0.19], "P30": [-2.91, -0.05, -2.86], "P25": [0.19, -3.05, -2.88], "P46": [-2.86, -3.11, 0.13], "P42": [3.06, -3.0, 0.15], "P62": [-2.92, -0.1, 3.14], "P44": [3.13, 2.95, 0.17], "P59": [0.06, 2.95, 3.21], "P57": [0.08, -3.01, 3.16], "P26": [3.26, 0.03, -2.93], "P58": [3.02, 0.01, 3.21]}}, "change of HSE06's formation energy in a cell of twice the area, eV": 0.07}, {"charge": "−2", "formation_energy_eV": {"HSE06": 5.35, "HISS": 5.78, "r²SCAN": 4.67}, "in_HSE06": {"net_spin_moment_mu_B": 0, "atoms": [{"atom": "In222", "bonds_angstrom": {"In50": 2.634, "In36": 2.645, "In33": 2.646, "In51": 2.649}, "bond_angles_degrees": [108.5, 108.7, 109.6, 109.7, 109.7, 110.5], "iao_charge": -0.45}], "new_bonds_angstrom": {"In33–In222": 2.65, "In36–In222": 2.65, "In50–In222": 2.63, "In51–In222": 2.65}, "largest_move_of_a_host_atom_angstrom": {"within 5 Å": 0.11, "beyond": 0.19}, "localised_orbitals": [{"eV": 0.92, "spin": "both", "filling": 1.0, "share_on_the_near_atoms": 0.77, "largest_shares": {"In222": 0.22, "In36": 0.14, "In33": 0.13, "P44": 0.05}}, {"eV": 1.03, "spin": "both", "filling": 1.0, "share_on_the_near_atoms": 0.77, "largest_shares": {"In222": 0.21, "In51": 0.11, "In33": 0.08, "In36": 0.07}}, {"eV": 1.2, "spin": "both", "filling": 1.0, "share_on_the_near_atoms": 0.8, "largest_shares": {"In222": 0.22, "In50": 0.17, "In51": 0.09, "P42": 0.07}}], "included_correction_for_periodic_images_eV": 0.25, "near_atoms_angstrom": {"In222": [0.11, -0.07, 0.12], "In33": [-1.42, -1.59, -1.42], "In36": [1.7, 1.44, -1.36], "In51": [-1.41, 1.47, 1.65], "In50": [1.59, -1.59, 1.67], "P27": [0.11, 2.9, -2.77], "P30": [-2.92, -0.03, -2.86], "P48": [-2.93, 2.92, 0.17], "P25": [0.19, -3.04, -2.87], "P46": [-2.84, -3.1, 0.14], "P62": [-2.88, -0.07, 3.11], "P44": [3.11, 2.94, 0.17], "P59": [0.05, 2.93, 3.19], "P26": [3.23, 0.05, -2.89], "P42": [3.1, -3.05, 0.18], "P58": [3.01, -0.05, 3.2], "P57": [0.12, -3.05, 3.19]}}, "change of HSE06's formation energy in a cell of twice the area, eV": 0.01}], "to_add_to_HSE06's_formation_energies_eV": {"with P from InP that is in equilibrium with the element In": -0.67, "with In from InP that is in equilibrium with the element P": 0.67}, "agreement_of_the_functionals": {"formation_energies_of_one_sign": "7 of 7"}, "run_times": ["r²SCAN relaxation in our DFT code (221 atoms): 172 s on 16 vCPUs (AMD EPYC).", "search of the defect's forms with the learned potential PET-MAD, 2 runs (221 atoms): 94 to 226 s each on 16 vCPUs (AMD EPYC).", "r²SCAN single point with a search for lower states in our DFT code (221 atoms): 195 s on 32 vCPUs (AMD EPYC).", "r²SCAN rough single points on the proposed forms in our DFT code, 2 runs (221 atoms): 68 to 244 s each on 16 vCPUs (AMD EPYC 9755).", "r²SCAN relaxation in our DFT code, 39 runs (221 atoms): 14 to 43 s each on one H100.", "relaxations with a learned potential, and not DFT, 14 runs (221 atoms): 6 to 11 s each on one shared H100.", "r²SCAN single point with a search for lower states in our DFT code, 7 runs (221 atoms): 17 to 35 s each on one H100.", "HSE06 relaxation in our DFT code (221 atoms): 416 s on 32 vCPUs (AMD EPYC).", "HSE06 single point with a search for lower states in our DFT code (221 atoms): 71 s on one H200.", "HSE06 relaxation in our DFT code, 18 runs (221 to 442 atoms): 21 to 287 s each on one H100.", "HSE06 single point with a search for lower states in our DFT code, 18 runs (221 atoms): 59 to 308 s each on one H100.", "HISS single point with a search for lower states in our DFT code, 7 runs (221 atoms): 78 to 134 s each on one H100.", "HISS single point with a search for lower states in our DFT code (221 atoms): 102 s on one H200.", "TASK single point with a search for lower states in our DFT code, 7 runs (221 atoms): 19 to 32 s each on one H100.", "TASK single point with a search for lower states in our DFT code (221 atoms): 180 s on 32 vCPUs (AMD EPYC).", "HSE06 single point with a search for lower states in our DFT code (221 atoms): 2,557 s on 60 vCPUs (AMD EPYC)."]}